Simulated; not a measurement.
{"material": "amorphous SiO₂/largely crystalline HfO₂ with an oxide layer of 50% Ac and 50% Ge", "family": "dipole layers between amorphous silica and largely crystalline hafnia", "design": {"dopant": "Ge", "codopant": "Ac", "share": 50}, "added_cations_1e14_per_cm2": {"Ac": 3.63, "Ge": 3.63}, "method": "Learned potentials made this structure. NEP89 quenched the two films, and PET-MAD relaxed them, and then, with every mass set to 25 u, melted the middle of the stack at 5000 K, held it at 3200 K for 4.5 ps, cooled it to 1400 K in 9 ps and then to 100 K, and relaxed it. r²SCAN at 500 eV (PAW, Γ point, dipole correction) then relaxed it for up to 12 steps, towards 0.12 eV/Å. Atoms tagged 0 stayed where the potentials put them, and those tagged 2 moved as one body. The undoped stacks' and crystalline oxides' values were calculated beforehand in the DFT code, with the same PAW files. A threshold shift is the vacuum step of a blank, which is the same stack with a layer of HfO₂, less this stack's.", "check_against_measurements": "This method missed its check: for six elements, differences between mean shifts were 0.32 V off, where 0.25 was allowed and predicting no change gives 0.44. That supports a large change's direction, and not its size. The other quantities are unchecked. No measured shift was compared for Ac. No measured shift was compared for Ge.", "limits": "There is no silicon channel, gate metal or fixed charge, and the layer was put at the interface by hand. The potentials have no explicit long-range electrostatics. PET-MAD's energies favour large dipoles more than r²SCAN's do, so it probably exaggerates differences between layers. The slab's free faces can set its gap. The melt's height is fixed by an assumed volume for each oxide, which the added thickness mostly repeats.", "note": "This is one small glass. Its step scatters from glass to glass by 0.6 to 1.2 V, depending on the layer, so only the mean of many is a prediction. A state's shares are as the DFT code divides it among the atoms, and another division would give other shares.", "zero_of_the_shifts": "The blank only adds HfO₂ to HfO₂, which should shift nothing, yet its vacuum step lies 0.26 ± 0.05 V from that of the stack with no layer, for an unknown cause. So the zero of these shifts is unsure by about that much, and those from the blank were mostly more negative than the measured ones.", "threshold_shift_of_all_cells_V": {"mean": -0.442, "standard_error": 0.082, "cells": 124, "mean_from_the_stack_with_no_layer": -0.177}, "r2SCAN": {"vacuum_step_hafnia_less_silica_eV": -1.425, "slab_gap_eV": 4.166, "highest_filled_state_shares": {"O": 0.94, "Si": 0.0, "Hf": 0.03, "Ge": 0.0, "Ac": 0.02}, "lowest_empty_state_shares": {"O": 0.64, "Si": 0.05, "Hf": 0.12, "Ge": 0.11, "Ac": 0.08}, "threshold_shift_V": -0.503, "largest_force_left_eV_per_angstrom": 0.047, "dopants": {"Ac": {"effective_coordination_number": 5.26, "oxygen_bond_angstrom": 2.529, "share_of_its_oxygens_on_Si": 0.35, "share_of_its_oxygens_on_Hf": 0.45}, "Ge": {"effective_coordination_number": 3.95, "oxygen_bond_angstrom": 1.758, "share_of_its_oxygens_on_Si": 0.29, "share_of_its_oxygens_on_Hf": 0.36}}, "Si_O_Si_bridges": 44, "oxygens_on_one_Si": 8, "O_O_bonds": 0}, "structure_from_the_learned_potentials": {"cell_angstrom": [10.5, 10.5, 29.0], "elements": "O O O O Si O O Si Si Si O O Si O O O O Si Si O O O O O Si Si O Si O O O O O Si Si Si O Si Si Si Si O O O O O O Si O O O O O O O O O O Si Si Si O O Si O O Si O O O Si O O O O O Hf O O Hf O O O O Hf O O O O O O O Hf O Hf O Hf O O Hf O O Hf Hf Hf Hf O Hf Hf O O Hf O O Hf O O O O O O Hf Hf O Hf O O O O O Hf Hf Hf O O Hf O Hf O O Hf O O O O Ge O O O Ge Ge O O Ge O O O Ac O Ac O O O Ac Ac O", "tags": "1011010000011000100100010110010101111111100011011001010111101110100100012111122221221221111122111222111211122112121221212111211212122222122112221111111111111111111111", "positions_angstrom": [[3.384, 9.511, 11.658], [8.428, 9.501, 7.222], [1.217, 2.561, 9.399], [8.209, 7.186, 13.786], [6.46, 1.243, 5.746], [8.709, 8.706, 11.771], [7.334, 5.438, 5.463], [0.918, 10.482, 6.26], [5.293, 10.36, 7.991], [8.407, 6.592, 5.921], [3.147, 2.494, 5.829], [10.225, 5.837, 12.766], [8.542, 7.645, 10.534], [2.041, 4.934, 5.799], [6.105, 4.55, 7.713], [6.341, 0.931, 7.338], [5.038, 10.12, 9.553], [0.314, 2.493, 8.073], [7.405, 8.448, 7.918], [1.3, 8.732, 10.206], [0.814, 1.424, 6.983], [8.409, 8.034, 5.091], [5.873, 8.886, 7.529], [4.516, 4.755, 10.176], [0.693, 5.272, 6.667], [3.805, 0.085, 10.489], [7.866, 4.606, 13.391], [3.574, 0.929, 5.874], [9.287, 2.164, 8.466], [5.532, 2.635, 9.24], [3.861, 0.274, 7.35], [2.449, 0.284, 9.578], [2.281, 0.068, 5.362], [1.069, 9.91, 9.097], [8.056, 8.835, 13.287], [1.29, 6.244, 12.396], [5.827, 6.012, 18.061], [0.532, 6.061, 9.489], [9.074, 1.311, 9.831], [8.605, 5.937, 12.754], [1.767, 9.093, 11.727], [7.872, 6.982, 7.413], [10.147, 10.115, 5.312], [5.003, 0.852, 5.076], [4.69, 1.309, 11.226], [9.85, 7.179, 9.695], [0.218, 3.897, 7.332], [6.148, 1.932, 10.54], [1.399, 3.428, 11.843], [9.927, 5.966, 5.896], [1.153, 6.205, 7.895], [6.535, 9.26, 13.5], [7.592, 0.254, 5.086], [2.277, 5.486, 13.421], [3.555, 4.084, 7.84], [7.484, 1.033, 10.165], [1.026, 10.386, 12.343], [8.008, 6.285, 11.297], [0.4, 3.273, 10.643], [6.264, 4.364, 6.081], [7.048, 3.143, 13.32], [10.127, 0.06, 9.574], [1.593, 6.145, 10.775], [4.898, 4.13, 8.753], [9.638, 2.284, 11.02], [6.743, 2.852, 5.631], [3.355, 4.049, 6.214], [10.328, 4.636, 9.913], [0.94, 9.397, 7.464], [4.732, 4.597, 5.526], [8.635, 9.6, 5.613], [7.516, 8.365, 9.53], [4.658, 9.667, 22.109], [8.512, 6.293, 18.285], [8.501, 2.728, 18.357], [5.98, 4.482, 20.079], [9.838, 4.391, 18.491], [7.427, 0.921, 23.868], [2.129, 9.665, 21.902], [0.887, 2.667, 23.491], [7.427, 7.923, 23.88], [0.886, 9.596, 17.896], [7.427, 4.416, 23.875], [4.984, 4.421, 23.917], [4.462, 1.118, 18.41], [4.983, 7.915, 23.92], [4.662, 2.669, 22.104], [8.517, 7.867, 20.283], [8.52, 0.974, 20.231], [8.493, 4.489, 20.196], [3.281, 4.476, 20.241], [0.769, 0.801, 19.806], [6.132, 2.668, 23.497], [9.905, 9.667, 22.111], [4.516, 4.432, 18.579], [5.374, 8.354, 16.409], [7.132, 2.722, 19.789], [4.985, 0.92, 23.92], [7.378, 6.176, 21.919], [6.13, 9.667, 23.5], [0.606, 6.159, 18.269], [3.304, 7.888, 20.144], [9.717, 1.054, 18.368], [0.882, 6.168, 23.493], [1.798, 2.626, 19.794], [2.093, 9.654, 19.726], [6.054, 0.703, 19.571], [3.544, 7.918, 22.388], [6.126, 6.168, 23.5], [3.229, 6.087, 18.172], [0.12, 1.795, 14.158], [8.791, 7.919, 22.402], [9.287, 0.891, 16.41], [7.377, 9.669, 21.915], [7.109, 6.197, 19.782], [4.661, 6.17, 22.1], [10.239, 4.421, 23.922], [7.851, 1.897, 13.935], [2.18, 7.921, 23.866], [3.309, 0.912, 20.211], [9.907, 6.171, 22.107], [1.935, 6.184, 19.825], [7.35, 9.655, 19.856], [8.718, 9.628, 18.394], [3.547, 4.419, 22.385], [5.716, 2.79, 18.273], [4.955, 1.319, 16.233], [2.134, 2.67, 21.902], [6.051, 8.125, 19.445], [2.18, 4.415, 23.86], [4.541, 7.78, 18.072], [3.549, 0.918, 22.386], [8.795, 4.42, 22.4], [10.24, 0.919, 23.92], [9.91, 2.671, 22.108], [0.885, 9.665, 23.492], [0.776, 8.024, 19.97], [8.797, 0.919, 22.397], [2.18, 0.916, 23.856], [0.496, 2.708, 18.157], [9.886, 7.913, 18.525], [2.131, 6.174, 21.907], [10.238, 7.916, 23.924], [7.382, 2.674, 21.913], [9.851, 4.791, 16.444], [9.153, 0.992, 14.714], [0.76, 4.401, 20.024], [6.942, 3.725, 16.065], [5.534, 3.198, 13.992], [1.503, 0.823, 13.769], [5.371, 3.042, 15.866], [3.187, 2.698, 18.342], [6.626, 2.93, 11.746], [1.182, 8.9, 16.269], [10.244, 7.875, 16.349], [1.762, 10.116, 15.106], [4.138, 4.206, 16.341], [7.714, 5.843, 16.048], [3.066, 1.505, 13.631], [3.644, 3.723, 12.193], [3.641, 9.727, 18.214], [9.05, 9.836, 14.099], [1.523, 7.842, 12.71], [1.702, 5.505, 16.035], [4.604, 9.821, 14.77], [2.545, 7.802, 16.171]]}, "structure_after_r2SCAN": {"cell_angstrom": [10.5, 10.5, 29.0], "elements": "O O O O Si O O Si Si Si O O Si O O O O Si Si O O O O O Si Si O Si O O O O O Si Si Si O Si Si Si Si O O O O O O Si O O O O O O O O O O Si Si Si O O Si O O Si O O O Si O O O O O Hf O O Hf O O O O Hf O O O O O O O Hf O Hf O Hf O O Hf O O Hf Hf Hf Hf O Hf Hf O O Hf O O Hf O O O O O O Hf Hf O Hf O O O O O Hf Hf Hf O O Hf O Hf O O Hf O O O O Ge O O O Ge Ge O O Ge O O O Ac O Ac O O O Ac Ac O", "tags": "1011010000011000100100010110010101111111100011011001010111101110100100012111122221221221111122111222111211122112121221212111211212122222122112221111111111111111111111", "positions_angstrom": [[3.403, 9.586, 11.669], [8.428, 9.501, 7.222], [1.206, 2.599, 9.398], [8.276, 7.331, 13.656], [6.46, 1.243, 5.746], [8.86, 8.819, 11.672], [7.334, 5.438, 5.463], [0.918, 10.482, 6.26], [5.293, 10.36, 7.991], [8.407, 6.592, 5.921], [3.147, 2.494, 5.829], [10.268, 5.942, 12.664], [8.612, 7.746, 10.467], [2.041, 4.934, 5.799], [6.105, 4.55, 7.713], [6.341, 0.931, 7.338], [5.04, 10.12, 9.548], [0.314, 2.493, 8.073], [7.405, 8.448, 7.918], [1.348, 8.774, 10.177], [0.814, 1.424, 6.983], [8.409, 8.034, 5.091], [5.873, 8.886, 7.529], [4.58, 4.852, 10.124], [0.693, 5.272, 6.667], [3.832, 0.139, 10.481], [7.944, 4.724, 13.257], [3.574, 0.929, 5.874], [9.287, 2.164, 8.466], [5.498, 2.633, 9.218], [3.861, 0.274, 7.35], [2.473, 0.34, 9.564], [2.281, 0.068, 5.362], [1.095, 9.948, 9.084], [8.126, 8.975, 13.143], [1.32, 6.36, 12.319], [6.052, 6.318, 17.881], [0.544, 6.098, 9.468], [9.083, 1.326, 9.835], [8.658, 6.056, 12.646], [1.778, 9.198, 11.689], [7.872, 6.982, 7.413], [10.147, 10.115, 5.312], [5.003, 0.852, 5.076], [4.744, 1.339, 11.211], [9.892, 7.25, 9.612], [0.218, 3.897, 7.332], [6.17, 1.973, 10.516], [1.383, 3.508, 11.842], [9.927, 5.966, 5.896], [1.153, 6.205, 7.895], [6.596, 9.382, 13.242], [7.592, 0.254, 5.086], [2.345, 5.651, 13.333], [3.555, 4.084, 7.84], [7.491, 1.053, 10.155], [1.053, 10.532, 12.216], [8.035, 6.403, 11.207], [0.395, 3.325, 10.643], [6.264, 4.364, 6.081], [7.109, 3.29, 13.208], [10.151, 0.087, 9.562], [1.635, 6.215, 10.712], [4.898, 4.13, 8.753], [9.638, 2.322, 11.004], [6.743, 2.852, 5.631], [3.355, 4.049, 6.214], [10.325, 4.693, 9.914], [0.94, 9.397, 7.464], [4.732, 4.597, 5.526], [8.635, 9.6, 5.613], [7.536, 8.446, 9.514], [4.902, 9.998, 21.896], [8.735, 6.62, 18.106], [8.721, 3.043, 18.158], [6.22, 4.792, 19.88], [10.058, 4.699, 18.298], [7.67, 1.252, 23.656], [2.372, 9.997, 21.69], [1.13, 2.999, 23.278], [7.67, 8.255, 23.668], [1.131, 9.916, 17.693], [7.67, 4.748, 23.662], [5.227, 4.753, 23.705], [4.696, 1.431, 18.214], [5.227, 8.247, 23.707], [4.906, 3.001, 21.891], [8.762, 8.192, 20.088], [8.767, 1.288, 20.026], [8.726, 4.817, 20.001], [3.524, 4.815, 20.05], [1.008, 1.105, 19.602], [6.375, 2.999, 23.285], [10.149, 9.998, 21.899], [4.74, 4.749, 18.386], [5.669, 8.57, 16.204], [7.359, 3.029, 19.579], [5.228, 1.251, 23.707], [7.621, 6.508, 21.707], [6.374, 9.998, 23.288], [0.824, 6.468, 18.111], [3.546, 8.212, 19.953], [9.942, 1.369, 18.166], [1.125, 6.499, 23.281], [2.018, 2.932, 19.589], [2.342, 9.973, 19.513], [6.31, 1.02, 19.353], [3.787, 8.249, 22.176], [6.37, 6.5, 23.288], [3.451, 6.406, 17.973], [0.118, 1.972, 13.924], [9.034, 8.251, 22.19], [9.422, 1.155, 16.243], [7.62, 10.0, 21.703], [7.34, 6.521, 19.584], [4.904, 6.501, 21.888], [10.482, 4.753, 23.709], [7.842, 1.996, 13.815], [2.424, 8.252, 23.654], [3.547, 1.224, 20.017], [10.15, 6.503, 21.895], [2.176, 6.505, 19.623], [7.59, 9.966, 19.642], [8.962, 9.926, 18.194], [3.79, 4.75, 22.173], [5.937, 3.104, 18.077], [5.09, 1.602, 16.089], [2.377, 3.002, 21.69], [6.298, 8.449, 19.222], [2.424, 4.746, 23.647], [4.771, 8.086, 17.841], [3.792, 1.249, 22.173], [9.038, 4.751, 22.188], [10.483, 1.251, 23.708], [10.153, 3.003, 21.895], [1.129, 9.997, 23.28], [1.019, 8.356, 19.767], [9.04, 1.25, 22.185], [2.423, 1.247, 23.644], [0.721, 3.012, 17.958], [10.128, 8.215, 18.324], [2.374, 6.506, 21.694], [10.481, 8.247, 23.712], [7.626, 3.005, 21.701], [10.047, 5.098, 16.302], [9.202, 1.152, 14.554], [1.006, 4.71, 19.825], [7.134, 3.954, 15.84], [5.596, 3.399, 13.866], [1.548, 1.067, 13.564], [5.545, 3.309, 15.72], [3.416, 3.006, 18.169], [6.666, 3.042, 11.644], [1.434, 9.196, 16.085], [10.551, 8.115, 16.163], [1.896, 10.398, 14.899], [4.358, 4.518, 16.199], [7.822, 6.149, 15.91], [3.11, 1.743, 13.457], [3.684, 3.854, 12.131], [3.896, 10.037, 18.007], [9.069, 9.968, 14.027], [1.485, 7.958, 12.665], [1.878, 5.839, 15.868], [4.705, 10.048, 14.594], [2.877, 8.197, 15.986]]}, "run_times": ["melt and quench of 2 cells with the learned potential PET-MAD, 64 runs (166 atoms): 2,563 to 6,130 s each on 4 vCPUs (AMD EPYC, Intel Xeon).", "r²SCAN relaxation, 128 runs (166 atoms): 280 to 3,673 s each on 16 vCPUs (AMD EPYC, Intel Xeon).", "HSE06 single point, 4 runs (166 atoms): 729 to 1,142 s each on 16 vCPUs (AMD EPYC)."]}